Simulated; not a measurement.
{"formula": "SrZnAl3", "space_group": "I4mm", "property": "Bader charges", "method": {"name": "r²SCAN, with Bader's analysis of the density", "program": "our DFT code", "known_error": "In our tests on over 100 crystals, our DFT code's and VASP's mean charges of an element differed by 0.01 e in the median, and by about 0.3 e at most, in perchlorates, where our DFT code's match a calculation with all the electrons."}, "notes": ["Sites are numbered by element in the order of the structure's list, and are given only where an element's atoms differ by 0.05 e or more.", "A Bader charge is not an oxidation state: in a salt it's usually smaller, and in an alloy it also counts how the atoms share the space.", "Our own script averages the atoms' charges, and gives any maximum of the density on a bond between two like atoms of a non-metal or metalloid to those atoms.", "Electrons between the atoms, as in an electride, count as an atom's unless the density has a maximum there."], "structure": {"cell": {"a": 4.279, "c": 11.479}, "sites": [["Sr", "2a", 0, 0, 0], ["Zn", "2a", 0, 0, 0.3885], ["Al", "2a", 0, 0, 0.6127], ["Al", "4b", 0, 0.5, 0.2553]], "relaxed_in": "r²SCAN", "starting_structure": "a calculated one from the Alexandria database"}, "values": {"mean_charges_e": {"Sr": 1.32, "Zn": -1.43, "Al": 0.04}, "charges_of_unlike_sites_e": {"Al1": -0.37, "Al2": 0.24}, "mean_basin_volumes_Å3": {"Sr": 19.1, "Zn": 26.0, "Al": 20.0}}, "ground_state": {"method": "r²SCAN", "program": "our DFT code", "energy_above_hull_meV_per_atom": 0, "magnetic_order": "none"}, "run_times": {"this_property": ["Our DFT code, r²SCAN single point with Bader charges (5 atoms, 864 k-points): 17 s on 4 vCPUs (AMD EPYC)."]}}